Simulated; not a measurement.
{"formula": "CaMgIn3", "space_group": "I-4m2", "property": "relaxed structure and formation energy", "method": {"name": "r²SCAN", "program": "dft", "known_error": "On alloys and other crystals with few anions or none in our tests, it missed measured formation enthalpies by 0.05 eV per atom and volumes by 1.5% on average. Its competing phases and elements may have used any of our builds. Put on one zero, their energies agreed within 0.13 meV per atom in nine of ten, but about one magnetic run in fifty ended in another state."}, "notes": ["A learned potential took the relaxation's first steps, and DFT finished it. No distortion of lower symmetry was looked for, except any that an order of spins or orbitals brings, so the crystal may be unstable against one.", "The hull is built from a list of measured and predicted phases of these elements, in the same method. Most of those were relaxed by a learned potential and then loosely by DFT, which in a few left the potential's cell as it was.", "The states at the Fermi level are averaged over about 0.1 eV.", "A label such as In1 counts that element's sites, in the structure's order.", "The formation energy is relative to fcc Ca, hcp Mg and tetragonal In.", "Our list of phases has no other structure of this formula, so none was compared."], "structure": {"cell": {"a": 4.586, "c": 12.696}, "sites": [["Ca", "2a", 0, 0, 0], ["Mg", "2c", 0, 0.5, 0.25], ["In", "2d", 0, 0.5, 0.75], ["In", "4e", 0, 0, 0.3913]], "relaxed_in": "r²SCAN", "before_relaxation": {"source": "a calculated one from the Alexandria database", "space_group": "I-4m2", "cell": {"a": 4.621, "c": 12.784}, "sites": [["Ca", "2a", 0, 0, 0], ["Mg", "2c", 0, 0.5, 0.25], ["In", "2d", 0, 0.5, 0.75], ["In", "4e", 0, 0, 0.3915]]}}, "values": {"formation_energy_eV_per_atom": -0.367, "energy_above_hull_meV_per_atom": 43, "cohesive_energy_eV_per_atom": 2.57, "band_gap_eV": 0.0, "states_at_fermi_level_per_eV_per_atom": 0.22, "unenhanced_sommerfeld_coefficient_mJ_per_K2_per_mol_of_atoms": 0.53, "density_g_per_cm3": 5.08, "volume_Å3_per_atom": 26.7, "magnetic_order": "none", "dimensions_of_bonding": 3, "is_polar": false, "nearest_neighbours_Å": {"In–In": 2.76, "Mg–In": 2.91, "Ca–In": 3.52}, "neighbours": {"Ca": "12 In (8 at 3.52 and 4 at 3.92 Å) and 4 Mg at 3.92 Å", "Mg": "8 In (4 at 2.91 and 4 at 3.24 Å) and 4 Ca at 3.92 Å [distorted cuboctahedron]", "In1": "4 In at 2.91 Å, 4 Mg at 3.24 Å and 4 Ca at 3.92 Å [distorted cuboctahedron]", "In2": "3 In (1 at 2.76 and 2 at 2.91 Å), 2 Mg at 2.91 Å and 4 Ca at 3.52 Å"}, "lowest_mixture_of_other_formulas": [{"formula": "CaIn2", "space_group": "P6_3/mmc", "share_of_atoms": 0.6, "formation_energy_eV_per_atom": -0.594, "structure_is_from": "the Materials Project"}, {"formula": "MgIn", "space_group": "P4/mmm", "share_of_atoms": 0.4, "formation_energy_eV_per_atom": -0.136, "structure_is_from": "the Materials Project"}], "energy_above_that_mixture_meV_per_atom": 43}, "notes_on_the_results": {"notes": ["The relaxed crystal is itself among the listed phases, one built by analogy with a form of SrMgIn₃.", "No moments survive from a start with parallel spins."]}, "run_times": {"relaxation_and_ground_state": ["The learned potential PET-MAD, first guess at the structure, which DFT may not use (5 atoms): 11 s on 4 vCPUs (Intel Xeon).", "r²SCAN single point, 4 runs (5 atoms): from 6 s (243 k-points, light settings) to 13 s (800 k-points) on 4 vCPUs (AMD EPYC), summing to 37 s.", "r²SCAN relaxation (5 atoms, 256 k-points, 4 steps): 9 s on 4 vCPUs (AMD EPYC).", "r²SCAN relaxation (5 atoms, 800 k-points, 5 steps): 9 s on 16 vCPUs (AMD EPYC).", "r²SCAN single point with band energies (5 atoms, 400 k-points, bands at 153 k-points): 22 s on 4 vCPUs (AMD EPYC).", "Together these used 7.7 vCPU-minutes."]}}